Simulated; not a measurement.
{"formula": "Y3AlTe", "space_group": "C2/m", "property": "magnetic ground state among collinear orders", "method": {"name": "r²SCAN+rVV10", "program": "dft", "known_error": "On metals with no moment on V to Ni or in an f shell in our tests, it told rightly whether a magnet has a net moment or is an antiferromagnet in 4 of 7, gave moments to 7 of 18 that have no magnetic order, and made weak magnets' moments several times too large. Its competing phases and elements may have used any of our builds. Put on one zero, their energies agreed within 0.13 meV per atom in nine of ten, but about one magnetic run in fifty ended in another state."}, "notes": ["The moments are spins alone, and a site's is that within a sphere whose radius is about 0.4 of its atom's shortest bond.", "A label such as Y1 counts that element's sites, in the structure's order.", "The values with spin–orbit coupling rest on a further run, with no atom moved and the spins started along c. All the others leave it out."], "caution": "Some of these results are doubtful; see the notes after them.", "structure": {"cell": {"a": 13.62, "b": 4.364, "c": 11.793, "beta": 124.92}, "sites": [["Y", "4i", 0.0299, 0, 0.1717], ["Y", "4i", 0.2028, 0, 0.6028], ["Y", "4i", 0.2904, 0, 0.1367], ["Al", "4i", 0.3816, 0, 0.938], ["Te", "4i", 0.4375, 0, 0.6168]], "relaxed_in": "r²SCAN+rVV10", "starting_structure": "a calculated one from the Alexandria database"}, "values": {"magnetic_order": "antiferromagnetic", "kind_of_order_is_decided_in_this_method": true, "net_moment_μB_per_formula_unit": 0.0, "site_moments_μB": {"Y1": [0.08, -0.08], "Y2": [0.09, -0.09], "Y3": [0.17, -0.17], "Al": [0.03, -0.03]}, "with_spin_orbit": {"sizes_of_spin_moments_μB": {"Y": 0.1}}, "without_it_on_the_same_k_points": {"sizes_of_spin_moments_μB": {"Y": 0.1}}, "list_of_orders": [{"order": "the ground state's order (spins opposed in all of the Y3–Y3 pairs at 6.62 Å)", "energy_meV_per_magnetic_atom": -13.6}, {"order": "parallel spins (no moment on Y)", "energy_meV_per_magnetic_atom": 0}, {"order": "no moments", "energy_meV_per_magnetic_atom": 7.3}]}, "ground_state": {"method": "r²SCAN+rVV10", "program": "dft", "energy_above_hull_meV_per_atom": 105}, "notes_on_the_results": {"notes": ["By their coarse meshes of k-points, the list's energies can be several meV off.", "Spins are parallel out to 4.36 Å, and opposed in all of the Y2–Y2 pairs at 4.59 Å and in all of the Y2–Y3 pairs at 5.58 Å. The spins form (100) layers 1.0 to 4.6 Å apart, two up and two down. Only some starts reach its moments, and DFT often gives such a metal moments that the real one lacks, so this one's may not be real.", "This is the lowest state found from seven collinear starts. The list's distances and energies, per magnetic atom, are from rougher runs with fewer k-points, on the structure relaxed from parallel spins. With the two compared states relaxed and with the full k-points, this state lies 10.6 meV per magnetic atom below parallel spins. The atoms that count as magnetic here are 2/3 of the Y."]}}